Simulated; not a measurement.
{"formula": "Mg2Mn(PO4)2", "space_group": "P2_1/c", "property": "Raman spectrum", "method": {"name": "harmonic modes at Γ, from force constants by displacements in r²SCAN+U, and Raman tensors by perturbation theory in PBEsol, with Placzek's formula for a powder's areas at 532 nm and 300 K, off resonance", "program": "The DFT code, with our own scripts for the modes, their symmetries and their areas", "known_error": "In our tests on 11 magnets with a gap, ten of them with a U, half of 62 measured Raman lines were met within 1.2%, and nine in ten within 3.8%."}, "notes": ["Strongest means of largest area. Widths aren't calculated, and a narrow line may stand taller.", "At third order the DFT code takes a magnet only in a GGA without a U, whose gap is usually far too narrow, and the response may then be several times too large. So the lines' areas, the permittivity and any longitudinal frequency are unsettled, and nothing that rests on them counts as a value.", "Only a few kinds of bond are examined in naming a mode's motion, so it may also stretch others.", "Scattering by magnons is left out.", "The remaining notes are on the crystal's structure and ground state.", "In our tests on oxides of divalent Mn or Ni, the gap in r²SCAN with a U was mostly too narrow, by up to 1.8 eV.", "r²SCAN+U can choose the wrong magnetic order, or give one to a crystal that really has none."], "caution": "Some of these results are doubtful; see the notes after them.", "structure": {"cell": {"a": 5.095, "b": 8.413, "c": 8.977, "beta": 121.08}, "sites": [["Mg", "4e", 0.0126, 0.1406, 0.6071], ["Mn", "2a", 0, 0, 0], ["P", "4e", 0.3298, 0.6986, 0.2973], ["O", "4e", 0.1704, 0.6372, 0.7379], ["O", "4e", 0.1783, 0.5791, 0.1449], ["O", "4e", 0.2714, 0.6524, 0.4435], ["O", "4e", 0.3277, 0.2067, 0.1371]], "relaxed_in": "r²SCAN+U (U = 1.7 eV on Mn)", "starting_structure": "a calculated one from the Materials Project"}, "values": {"lines_allowed_by_symmetry": 36, "strongest_line_cm-1": null, "strongest_line_percent_of_area": null, "strongest_line_efficiency_1e-9_per_cm_per_sr": null, "total_efficiency_1e-9_per_cm_per_sr": null, "lines": [{"frequency_cm-1": 111, "symmetry": "Bg", "area_percent_of_strongest": null, "kinetic_energy_and_motion": "O 55%, Mg 23%, P 22%; shifts PO₄ groups"}, {"frequency_cm-1": 126, "symmetry": "Ag", "area_percent_of_strongest": null, "kinetic_energy_and_motion": "O 53%, P 25%, Mg 22%; shifts PO₄ groups"}, {"frequency_cm-1": 145, "symmetry": "Ag", "area_percent_of_strongest": null, "kinetic_energy_and_motion": "O 54%, P 25%, Mg 21%; shifts PO₄ groups"}, {"frequency_cm-1": 169, "symmetry": "Ag", "area_percent_of_strongest": null, "kinetic_energy_and_motion": "O 63%, P 25%; shifts PO₄ groups"}, {"frequency_cm-1": 171, "symmetry": "Bg", "area_percent_of_strongest": null, "kinetic_energy_and_motion": "O 82%; turns PO₄ groups"}, {"frequency_cm-1": 174, "symmetry": "Ag", "area_percent_of_strongest": null, "kinetic_energy_and_motion": "O 98%; turns PO₄ groups"}, {"frequency_cm-1": 192, "symmetry": "Bg", "area_percent_of_strongest": null, "kinetic_energy_and_motion": "O 67%, Mg 22%; turns PO₄ groups"}, {"frequency_cm-1": 213, "symmetry": "Ag", "area_percent_of_strongest": null, "kinetic_energy_and_motion": "O 77%, Mg 21%; turns PO₄ groups"}, {"frequency_cm-1": 229, "symmetry": "Bg", "area_percent_of_strongest": null, "kinetic_energy_and_motion": "O 76%"}, {"frequency_cm-1": 251, "symmetry": "Bg", "area_percent_of_strongest": null, "kinetic_energy_and_motion": "O 61%, Mg 20%, P 20%; shifts PO₄ groups"}, {"frequency_cm-1": 261, "symmetry": "Bg", "area_percent_of_strongest": null, "kinetic_energy_and_motion": "O 67%, Mg 21%"}, {"frequency_cm-1": 265, "symmetry": "Ag", "area_percent_of_strongest": null, "kinetic_energy_and_motion": "O 82%, Mg 15%; turns PO₄ groups"}, {"frequency_cm-1": 304, "symmetry": "Ag", "area_percent_of_strongest": null, "kinetic_energy_and_motion": "O 49%, Mg 47%"}, {"frequency_cm-1": 338, "symmetry": "Bg", "area_percent_of_strongest": null, "kinetic_energy_and_motion": "O 69%, Mg 27%; stretches Mg–O"}, {"frequency_cm-1": 353, "symmetry": "Bg", "area_percent_of_strongest": null, "kinetic_energy_and_motion": "O 47%, Mg 42%"}, {"frequency_cm-1": 361, "symmetry": "Ag", "area_percent_of_strongest": null, "kinetic_energy_and_motion": "Mg 55%, O 37%"}, {"frequency_cm-1": 414, "symmetry": "Ag", "area_percent_of_strongest": null, "kinetic_energy_and_motion": "O 49%, Mg 47%"}, {"frequency_cm-1": 415, "symmetry": "Bg", "area_percent_of_strongest": null, "kinetic_energy_and_motion": "Mg 68%, O 28%"}, {"frequency_cm-1": 448, "symmetry": "Bg", "area_percent_of_strongest": null, "kinetic_energy_and_motion": "O 69%, Mg 26%; bends PO₄ groups"}, {"frequency_cm-1": 460, "symmetry": "Ag", "area_percent_of_strongest": null, "kinetic_energy_and_motion": "O 80%, Mg 19%; bends PO₄ groups"}, {"frequency_cm-1": 489, "symmetry": "Ag", "area_percent_of_strongest": null, "kinetic_energy_and_motion": "O 74%, Mg 24%; bends PO₄ groups"}, {"frequency_cm-1": 504, "symmetry": "Bg", "area_percent_of_strongest": null, "kinetic_energy_and_motion": "O 81%, Mg 16%; bends PO₄ groups"}, {"frequency_cm-1": 566, "symmetry": "Ag", "area_percent_of_strongest": null, "kinetic_energy_and_motion": "O 61%, P 31%; bends PO₄ groups"}, {"frequency_cm-1": 570, "symmetry": "Bg", "area_percent_of_strongest": null, "kinetic_energy_and_motion": "O 69%, P 25%; bends PO₄ groups"}, {"frequency_cm-1": 602, "symmetry": "Ag", "area_percent_of_strongest": null, "kinetic_energy_and_motion": "O 76%, P 18%; bends PO₄ groups"}, {"frequency_cm-1": 607, "symmetry": "Bg", "area_percent_of_strongest": null, "kinetic_energy_and_motion": "O 82%; bends PO₄ groups"}, {"frequency_cm-1": 632, "symmetry": "Ag", "area_percent_of_strongest": null, "kinetic_energy_and_motion": "O 67%, P 30%; bends PO₄ groups"}, {"frequency_cm-1": 646, "symmetry": "Bg", "area_percent_of_strongest": null, "kinetic_energy_and_motion": "O 75%, P 21%; bends PO₄ groups"}, {"frequency_cm-1": 971, "symmetry": "Ag", "area_percent_of_strongest": null, "kinetic_energy_and_motion": "O 81%, P 19%; stretches P–O"}, {"frequency_cm-1": 982, "symmetry": "Bg", "area_percent_of_strongest": null, "kinetic_energy_and_motion": "O 96%; stretches P–O symmetrically"}, {"frequency_cm-1": 1001, "symmetry": "Ag", "area_percent_of_strongest": null, "kinetic_energy_and_motion": "O 75%, P 25%; stretches P–O"}, {"frequency_cm-1": 1067, "symmetry": "Ag", "area_percent_of_strongest": null, "kinetic_energy_and_motion": "O 62%, P 38%; stretches P–O antisymmetrically"}, {"frequency_cm-1": 1069, "symmetry": "Bg", "area_percent_of_strongest": null, "kinetic_energy_and_motion": "O 57%, P 43%; stretches P–O antisymmetrically"}, {"frequency_cm-1": 1074, "symmetry": "Ag", "area_percent_of_strongest": null, "kinetic_energy_and_motion": "O 62%, P 37%; stretches P–O antisymmetrically"}, {"frequency_cm-1": 1095, "symmetry": "Bg", "area_percent_of_strongest": null, "kinetic_energy_and_motion": "O 60%, P 40%; stretches P–O antisymmetrically"}, {"frequency_cm-1": 1130, "symmetry": "Bg", "area_percent_of_strongest": null, "kinetic_energy_and_motion": "O 61%, P 39%; stretches P–O antisymmetrically"}], "optical_modes_by_where_symmetry_allows_them": {"Raman": "18Ag + 18Bg", "infrared": "20Au + 19Bu"}, "mean_electronic_permittivity_in_PBEsol": null}, "ground_state": {"method": "r²SCAN+U", "program": "dft", "energy_above_hull_meV_per_atom": 4, "magnetic_order": "antiferromagnetic"}, "notes_on_the_results": {"notes": ["By the unsettled areas, the line of largest area, at 971 cm⁻¹ and of symmetry Ag, has an efficiency of 70.9 × 10⁻⁹ per cm and steradian, and 34% of the area of all the lines. Together, they have 206 × 10⁻⁹ per cm and steradian.", "In the vibration at 971 cm⁻¹, with the largest move of an atom taken as 0.1 Å, the first-order changes of length include 0.00 to +0.14 Å for P–O (1.53 to 1.55 Å long, and changing most at 1.55), −0.03 to 0.00 Å for Mg–O (1.96 to 2.16 Å long, and changing most at 1.96) and −0.07 to −0.02 Å for Mn–O (2.13 to 2.28 Å long, and changing most at 2.18).", "For the three strongest lines by the unsettled areas, the sites with at least 15% of the kinetic energy are: O1 (62%) and P (19%) in the Ag line at 971 cm⁻¹; O3 (49%), P (25%) and O2 (18%) in the Ag line at 1001 cm⁻¹; P (40%), O1 (28%) and O2 (17%) in the Bg line at 1095 cm⁻¹. An element's sites are numbered in the structure's order.", "With a least direct gap of only 2.56 eV in PBEsol, the Raman strengths are rough, and in our test a gap of 1.2 eV gave ZnO the wrong strongest line. They grow fast as a gap narrows, so any error in the gap shows in them, and a laser of 2.33 eV that is near the real gap, or above it, gives other strengths, by resonance.", "A separate calculation of its harmonic spectrum, by frozen waves, found no imaginary mode at its own wavevectors.", "The remaining notes are on the crystal's structure and ground state.", "In rougher runs, whose k-points may differ, another magnetic order lies only 1.5 meV per Mn above the one that is given, and has a gap in r²SCAN+U that is about 0.3 eV narrower."]}, "run_times": {"this_property": ["r²SCAN+U finite-difference Γ-point phonons with their ground state (26 atoms, 36 k-points, spin-polarised): 51 min on 16 vCPUs (AMD EPYC).", "PBEsol single point, 2 runs (26 atoms, spin-polarised): 8 s (36 k-points) and 27 s (144 k-points) on 16 vCPUs (AMD EPYC).", "PBEsol DFPT Raman tensors and χ⁽²⁾ with their ground state (26 atoms, 45 k-points, 96-point k-mesh for the field's response in a reduced basis, spin-polarised): 47 min on 16 vCPUs (AMD EPYC).", "PBEsol single point with band energies, 2 runs (26 atoms, 144 k-points, spin-polarised): 32 s (bands at 75 k-points) and 40 s (bands at 130 k-points) on 16 vCPUs (AMD EPYC).", "Together these used 27 vCPU-hours."]}}